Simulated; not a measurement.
{"formula": "Zn5Al4", "space_group": "I4/mmm", "property": "orbital make-up of the electronic states", "method": {"name": "r²SCAN, with Löwdin's projections of the states", "program": "our DFT code", "known_error": "In our tests on 61 crystals, our DFT code and VASP agreed within 0.05 eV on a centre and 1 point on a share nine times in ten, but another choice of orbitals often changes a share by 10 to 60% of itself, and typically moves a centre by 0.1 eV, or by 0.3 for an early metal's d and 0.7 for a metal's p."}, "notes": ["Our DFT code projects the states on free atoms' orbitals, made orthogonal by Löwdin's method, and our own script averages over energy, so counts and shares are approximate.", "A shell's centre is the mean energy of the middle 80% of its filled states, over all its element's atoms, and its marks are the means around their 10% and 90% points. Its count includes its share of the bonds, so a formally empty shell has one too.", "In our tests against measurement (in arXiv:1505.05245 and arXiv:2007.11150), r²SCAN put the d states of Zn and Cd 1.6 to 3.2 eV too high.", "Energies are from the Fermi level, and states are counted down to −17 eV. A shell may have gaps between its marks, so its centre is a mean and needn't be a level. Weight in a distant band can pull a mark far out, and the centre too.", "Densities of states are of both spins, and are converged to about 5%, except beside narrow peaks and in dips. Those at the Fermi level are averaged over about 0.1 eV, so beside a steep edge they take in its tail."], "caution": "Some of these results are doubtful; see the notes after them.", "structure": {"cell": {"a": 8.326, "c": 3.94}, "sites": [["Zn", "2a", 0, 0, 0], ["Zn", "8h", 0.3346, 0.3346, 0], ["Al", "8i", 0.328, 0, 0]], "relaxed_in": "r²SCAN", "starting_structure": "a calculated one from the Alexandria database"}, "values": {"filled_shells": {"Zn 3d": {"electrons_per_atom": 9.9, "centre_eV": -7.97, "lower_mark_eV": -8.5, "upper_mark_eV": -7.5}, "Al 3p": {"electrons_per_atom": 2.7, "centre_eV": -4.47, "lower_mark_eV": -8.9, "upper_mark_eV": -0.9}}, "states_at_the_fermi_level_per_eV_per_atom": 0.28, "mean_states_per_eV_per_atom_in_ranges_from_the_fermi_level": {"−1.5 to 0 eV": 0.3, "−0.3 to 0 eV": 0.29, "0 to 0.3 eV": 0.3, "0 to 1.5 eV": 0.31}, "shares_at_the_fermi_level_percent": {"Al 3p": 46, "Zn 3d": 2, "the rest": 51}, "states_at_the_fermi_level_per_eV_per_atom_of_its_element": {"Zn 3d": 0.011, "Al 3p": 0.3}}, "ground_state": {"method": "r²SCAN", "program": "our DFT code", "energy_above_hull_meV_per_atom": 40, "magnetic_order": "none"}, "notes_on_the_results": {"notes": ["Within 1.5 eV of the Fermi level the density of states, per eV and atom and averaged over about 0.1 eV, is highest (0.35) at +0.65 eV. Within 1.5 eV of the Fermi level it is lowest (0.26) at +1.30 eV.", "The rest of the states lies in shells that aren't named, such as most elements' outer s, or in no orbital, as between the atoms. At the Fermi level it is so large that the named shells are a poor description. Most metals' empty p shells aren't projected on, so their neighbours' counts and shares take in part of that weight."]}, "run_times": {"this_property": ["Our DFT code, r²SCAN single point with density of states (9 atoms, 10×10×10 k-mesh, 18×18×18 k-mesh for the density of states): 21 s on 16 vCPUs (AMD EPYC)."]}}